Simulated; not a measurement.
{"formula": "LiYS2", "space_group": "R-3m", "property": "infrared spectrum", "method": {"name": "r²SCAN, from the harmonic vibrations at Γ and the Born charges", "program": "dft", "known_error": "In our tests of r²SCAN on 200 measured infrared and Raman lines of 41 crystals, half of the frequencies were within 1.6% and nine in ten within 7%, soft ones worst, but no intensity was compared with a measurement."}, "notes": ["By symmetry, the optical modes are A1g + Eg, seen in Raman spectra alone; and 2A2u + 2Eu, seen in infrared spectra alone.", "Only a few kinds of bond are examined in naming a mode's motion, so it may also stretch others.", "The lines are at their harmonic, transverse frequencies. Stability away from Γ wasn't calculated. Intensities are areas, averaged over directions and for a mole of the formula as it's written. A relative one has the largest as 100, and is null where symmetry forbids the line. Brackets give the direction of the field that is absorbed. Only the main shares of the kinetic energy are given.", "The remaining notes are on the crystal's structure and ground state.", "The gap in r²SCAN is typically 20 to 30% too narrow, by our tests."], "values": {"infrared_active_lines": 4, "strongest_line_cm-1": 198, "its_intensity_km_per_mol": 1482, "total_intensity_km_per_mol": 2337, "highest_polar_longitudinal_frequency_cm-1": 361, "lines": [{"frequency_cm-1": 141, "symmetry": "Eu (⊥ c)", "relative_intensity": 11, "raman_active": false, "kinetic_energy": "Li 91%"}, {"frequency_cm-1": 198, "symmetry": "Eu (⊥ c)", "relative_intensity": 100, "raman_active": false, "kinetic_energy": "S 60%, Y 36%", "motion": "stretches Y–S"}, {"frequency_cm-1": 198, "symmetry": "A2u (∥ c)", "relative_intensity": 46, "raman_active": false, "kinetic_energy": "Li 48%, S 40%"}, {"frequency_cm-1": 215, "symmetry": "Eg", "relative_intensity": null, "raman_active": true, "kinetic_energy": "S 100%"}, {"frequency_cm-1": 285, "symmetry": "A1g", "relative_intensity": null, "raman_active": true, "kinetic_energy": "S 100%"}, {"frequency_cm-1": 312, "symmetry": "A2u (∥ c)", "relative_intensity": 0, "raman_active": false, "kinetic_energy": "Li 48%, Y 33%, S 20%"}]}, "structure": {"cell": {"a": 3.909, "c": 18.524}, "sites": [["Li", "3a", 0, 0, 0], ["Y", "3b", 0, 0, 0.5], ["S", "6c", 0, 0, 0.2499]], "relaxed_in": "r²SCAN", "starting_structure": "a calculated one from the Materials Project"}, "ground_state": {"method": "r²SCAN", "program": "dft", "energy_above_hull_meV_per_atom": 0, "magnetic_order": "none"}, "notes_on_the_results": {"notes": ["The Born charges, as means over directions and each element's atoms, are 1.36 for Li, 3.52 for Y and −2.44 for S. A line's dipole needn't follow from the mean Born charges, since their principal values run from 2.36 to 4.10 for Y."]}, "run_times": {"this_property": ["r²SCAN DFPT Γ-point phonons, permittivity and Born charges with their ground state (4 atoms, 108 k-points, further k-points of its own for the field's response): 18 s on 4 vCPUs (AMD EPYC)."]}}